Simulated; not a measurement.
{"formula": "GeSe2", "space_group": "I-42d", "property": "point defect", "of": {"defect": "As on Se's site"}, "method": {"name": "HSE06 supercell at one k-point, with the atoms relaxed from where r²SCAN+rVV10 left them after a search in PBEsol, and corrected for its size, with r²SCAN+rVV10's changes of energy in a larger supercell of 96 atoms", "program": "VASP 6.6.1, with our DFT code for the band gap and the permittivities, and pydefect 0.10.1 for the correction", "known_error": "Only two deep acceptors' levels were checked, which were 0.06 and 0.13 eV deeper than measured; those tests had no larger supercell and no relaxation in the hybrid."}, "notes": ["Charges from +1 to −1 were calculated, in a supercell of 48 atoms whose images lie 11.6 Å apart. There, at one mean-value k-point, away from Γ, VASP relaxed 13 defect structures with PBEsol, and then, with r²SCAN+rVV10, the best at each charge that the defect held. A relaxation stops, often at its first step in the second functional, once it is predicted to gain under 4 meV more in the first or 8 meV in the second, and that gain is counted. One that runs out of steps may have up to 50 meV left. The size correction (after Kumagai and Oba) uses a static permittivity of 9.4 to 10.5 by axis.", "Only the nearest neighbours are listed, so longer bonds may be left out.", "The remaining notes are on the crystal's structure and ground state.", "The gap in r²SCAN+rVV10 is typically 20 to 30% too narrow, by our tests."], "caution": "Some of these results are doubtful; see the notes after them.", "values": {"host_band_gap_eV": 2.46, "stable_charges": [1, 0, -1], "transition_levels": [{"charges": "+1/0", "above_valence_band_eV": 0.45, "below_conduction_band_eV": 2.01}, {"charges": "0/-1", "above_valence_band_eV": 1.38, "below_conduction_band_eV": 1.08}], "capture_of_a_carrier": {"charge_before": -1, "captures": "hole", "zero_phonon_line_eV": 1.38, "relaxation_energy_eV": 0.26, "mean_phonon_energy_meV": 31, "huang_rhys_factor": 8.3, "classical_barrier_to_nonradiative_capture_eV": 1.24, "emission_peak_if_radiative_eV": 1.13, "emission_width_at_300_K_eV": 0.29}}, "structure": {"cell": {"a": 5.796, "c": 9.631}, "sites": [["Ge", "4a", 0, 0, 0], ["Se", "8d", 0.2475, 0.25, 0.125]], "relaxed_in": "r²SCAN+rVV10", "starting_structure": "a calculated one from the Materials Project"}, "ground_state": {"method": "r²SCAN+rVV10", "program": "our DFT code", "energy_above_hull_meV_per_atom": 0, "magnetic_order": "none"}, "notes_on_the_results": {"notes": ["VASP then relaxed the perfect cell and three of the defect's structures in HSE06, on the same lattice but without dispersion forces. The perfect cell's atoms moved by up to 0.02 Å, which gained 0.06 eV, and the defect's structures were given the same moves beforehand. The valence-band top is the perfect cell's highest level, moved by r²SCAN's step from its k-point to the true top. The gap of 2.46 eV is HSE06's by our DFT code on r²SCAN's structure, plus the 0.09 eV by which relaxing widened it at the cell's k-point.", "With r²SCAN+rVV10, VASP also relaxed the states that are stable or nearly so in a larger supercell, of 96 atoms whose images lie 15.1 Å apart, and corrected them likewise. That changed their energies by +0.02 eV at +1, −0.01 eV at 0 and +0.03 eV at −1. HSE06 wasn't run in that cell, and its energies at those charges are given the same changes.", "As the Fermi level rises through the gap, the defect's charge goes from +1 to 0, then −1. (+1/0) lies 0.45 eV above the valence-band top and 2.01 eV below the conduction-band bottom. (0/−1) lies 1.38 eV above the valence-band top and 1.08 eV below the conduction-band bottom.", "Counting from the valence-band top, the study from r²SCAN+rVV10's energies, in HSE06's gap of 2.37 eV on r²SCAN's structure, has (+1/0) at 0.34 eV; (0/−1) at 1.25 eV.", "At a charge of −1, it has 2 Ge at 2.34 Å, where Se had 2 Ge at 2.36 Å. At a charge of 0, with one unpaired electron and 70% of the atoms' spin on one As, it has 2 Ge at 2.43 Å, where Se had 2 Ge at 2.36 Å. At a charge of +1, it has 2 Ge at 2.48 to 2.63 Å and 1 Se at 2.58 Å, where Se had 2 Ge at 2.36 Å, and lies 0.7 Å off the site, and one Se atom has moved 1.0 Å towards the defect's site.", "The defect's own relaxation in HSE06 gained 0.03 eV at +1, 0.01 eV at 0 and 0.01 eV at −1.", "At a charge of −1 the defect can capture a hole from the valence-band top, which frees 1.38 eV. The atoms then move, by 3.4 amu^½ Å in mass-weighted distance, and give 0.26 eV to phonons, so the emission peaks at 1.13 eV. Of that relaxation, 0.07 eV is the correction for the cell's size, mostly for the ions' polarisation beyond it. The motion and its forces are only those within the cell. By the forces that set off that motion, the phonons' mean energy is 31 meV, and so the Huang–Rhys factor is 8.3. That makes the band 0.21 eV wide at half its height in the cold, and 0.29 eV at 300 K. The two states' parabolas cross 1.2 eV up, which is the classical barrier to capture without light. Any error in HSE06's gap passes into these energies. Stiff modes rule the phonons' mean energy, so the Huang–Rhys factor is a lower bound. In our one test, HSE06 put the emission of C in GaN 0.6 eV too low.", "HSE06 often makes so wide a gap too narrow, by a few tenths of an eV or, in the widest, by over 2 eV, so levels may lie further from one edge or both than is given, and one just inside the true gap may be missed."]}, "run_times": {"this_property": ["Our DFT code, r²SCAN single point, 2 runs (6 atoms): 5 s (75 k-points) and 11 s (245 k-points) on 4 vCPUs (Intel Xeon 6975P-C).", "Our DFT code, r²SCAN single point with band energies, 3 runs (6 atoms): from 4 s (5×5×5 k-mesh, bands at 4 k-points) to 8 s (75 k-points, bands at 29 k-points) on 4 vCPUs, summing to 18 s.", "Our DFT code, HSE06 single point with band energies (6 atoms, 75 k-points, bands at 8 k-points): 40 s on 16 vCPUs (AMD EPYC).", "Our DFT code, r²SCAN DFPT Γ-point phonons, permittivity and Born charges with their ground state (6 atoms, 5×5×5 k-mesh, 5×5×5 k-mesh for the density and further k-points of its own for the field's response): 64 s on 4 vCPUs (Intel Xeon 6975P-C).", "pydefect, finite-size charge corrections, 17 runs: 2 to 3 s each on 4 vCPUs (AMD EPYC), summing to 35 s.", "Its runs, timed or not, include those on the perfect crystal, and the semilocal search for the defect's structures."]}}